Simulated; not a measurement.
{"formula": "Ag2TeSe4", "space_group": "Pbam", "property": "optical response and colour of a metal", "method": {"name": "r²SCAN+rVV10", "program": "dft", "known_error": "In our tests on 21 metals, its reflectance near 633 nm missed the measured one by 4 percentage points in the median, but by 19 to 28 in copper, TiN and AuAl₂, and in an earlier test by 38 in VN."}, "notes": ["The spectrum is that of independent particles, without local fields or spin–orbit coupling. The free electrons' damping isn't calculated, but taken as 0.1 eV. The transitions between bands are smeared by 0.1 eV, and their lifetimes, which would smooth peaks and dips, are left out.", "A reflectance is a flat surface's at normal incidence, and the colour is that of its mirror reflection in daylight. They and ε are means over polarisations. The film is free-standing and has that mean ε, and the sunlight is AM1.5G. The sphere is far smaller than the wavelength, and a value for a range is a mean over photon energy.", "r²SCAN+rVV10 puts the filled d bands of Ag too high, so any transitions from them begin too low, in a true metal by some tenths of an eV.", "The lowest plasmon is taken as the first energy at which ε₁ rises through zero with an ε₂ under 2, or under 5 if that zero is sharp. The strongest peak of energy loss can lie far higher. Over 8 eV ε₁ often grazes zero, so the plasmon can be many eV wide, and another zero could have counted. Its energy hasn't been tested against measurement."], "structure": {"cell": {"a": 5.932, "b": 14.617, "c": 3.969}, "sites": [["Ag", "4g", 0.0611, 0.2723, 0], ["Te", "2b", 0, 0, 0.5], ["Se", "4g", 0.1432, 0.5531, 0], ["Se", "4h", 0.1504, 0.8239, 0.5]], "relaxed_in": "r²SCAN+rVV10", "starting_structure": "a calculated one from the Alexandria database"}, "values": {"unscreened_plasma_energy_of_free_electrons_eV": 2.93, "least_unscreened_plasma_energy_over_polarisations_eV": 1.42, "polarisation_of_plasmon_and_onset": "along a", "lowest_plasmon_eV": 16.29, "interband_onset_eV": null, "reflectance_percent": {"450 nm": 44, "550 nm": 47, "633 nm": 50, "650 nm": 50}, "permittivity_at_633_nm": {"ε1": 0.27, "ε2": 13}, "interband_ε2": {"0.5 eV": 48, "0.75 eV": 30, "1 eV": 24, "1.25 eV": 19, "1.5 eV": 16, "2 eV": 13, "3 eV": 13, "5 eV": 4.9}, "colour_CIELAB": {"L*": 74, "a*": 1, "b*": 3, "C*": 4}, "sunlight_absorbed_by_an_opaque_piece_percent": 48, "daylight_through_a_10_nm_film_percent": 37, "width_of_hyperbolic_range_eV": 0.0, "absorption_of_a_small_sphere_in_water_um2_per_um3": {"400 to 700 nm": 21, "700 to 1350 nm": 6.6}, "mean_interband_ε2_from_800_to_2500_nm": 25}, "ground_state": {"method": "r²SCAN+rVV10", "program": "dft", "energy_above_hull_meV_per_atom": 89, "magnetic_order": "none"}, "notes_on_the_results": {"notes": ["The free electrons' plasma energy is 2.93 eV (3.9 along a, 1.4 along b and 2.9 along c). The plasmon is given for light polarised along a, where the crystal conducts best. That polarisation's ε₁ first rises through zero at 4.96 eV, but with an ε₂ of 3.6 that is too damped to count as a plasmon. With such a loss a zero counts only if its width is under a fifth of its energy, and this one's width is 3.30 eV. The lowest zero that is sharp, or has little loss, is the plasmon at 16.29 eV.", "Up to 8 eV, the mean ε₂ of the transitions between bands has local peaks of 15 at 2.9 eV and 5.4 at 6.8 eV. For light polarised along a, the ε₂ of the transitions between bands is already over 1 at 0.3 eV, the lowest energy that is looked at, so no onset is given. A clear window, in which it stays under 1 just above the plasmon, is looked for only where the plasmon lies under 5 eV.", "At 633 nm, by axis, ε is −5.6 + 16i along a, 9.3 + 14i along b and −2.9 + 9.8i along c. Depending on the polarisation, it reflects 58% along a, 43% along b and 49% along c, a contrast of 15 points.", "The absorption of a small sphere of it in water has no strong, clear peak between 0.5 and 5 eV, but rises to 67 μm² per μm³ by 5 eV. The sphere's plasmon needs ε₁ near −3.5 and a small ε₂.", "From 0.3 eV, the lowest energy that is looked at, to 5.48 eV, ε₁ is negative for one polarisation and positive for another, and that is the widest of several such stretches. But to count as hyperbolic it has to be larger in size than ε₂ in both, and no such range is 0.05 eV wide. Within that stretch it comes nearest at 0.64 eV, where ε is −39 + 52i along a, 15 + 17i along b and −9.8 + 45i along c."]}, "run_times": {"this_property": ["r²SCAN+rVV10 single point with independent-particle optics (14 atoms, 216 k-points, 216 bands, k·p interpolation between the k-points): 1.7 min on 16 vCPUs (Intel Xeon)."]}}